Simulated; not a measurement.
{"formula": "Fe14CoAl", "space_group": "Cmmm", "property": "surface energy and work function", "of": {"face": "(1 1 1)", "terminations": ["Fe7Al, with Fe7Co at 2.03 Å beneath it as cut", "Fe7Co, with Fe7Al at 2.03 Å beneath it as cut"]}, "method": {"name": "r²SCAN on a slab", "program": "dft", "known_error": "In our r²SCAN tests on four faces of Fe and Ni, work functions were 0.25 to 1.0 eV too low, and Fe's mean surface energy matched measurement; other magnets' are untested."}, "notes": ["The slab was started in the crystal's magnetic order, and no other was tried at the face.", "The surface stress is rough: in our test on one face of a metal, it went from 0.8 to 1.9 N/m with the mesh and the thickness.", "The moments are sizes, for each element's outermost atoms, however deep those lie. Each is within a sphere whose radius is about 0.4 of its atom's shortest bond, so a change in that bond at the face changes the value by that alone.", "The cut breaks 51.8 Fe–Fe (2.44 to 2.89 Å), 6.5 Fe–Al (2.48 to 2.82 Å), 6.5 Fe–Co (2.46 to 2.88 Å) and 2.2 Co–Al (2.89 Å) bonds per nm², for the two new faces together.", "The slab's two sides differ, so its energy and stress are their means, and any pair of numbers is in the order of the terminations.", "The slab is bare and stoichiometric. A learned potential (PET-OMat) chose its cut and starting positions, from which r²SCAN relaxed it, with its middle held. A reconstruction may have been missed, and no other thickness was tried.", "The remaining notes are on the crystal's structure and ground state.", "r²SCAN puts the magnetic metals Cr, Fe and Co too low in energy beside many of their compounds, so one that has been made can seem unstable, most of all where that element is among its competing phases.", "r²SCAN can give a metal moments that are too large, or that the real one lacks, and can choose the wrong order."], "values": {"mean_surface_energy_J_per_m2": 2.48, "work_function_eV": [4.77, 4.86], "mean_tensile_surface_stress_averaged_over_directions_N_per_m": 1.7, "outer_atoms_move_out_from_slab_middle_A": [{"Fe": {"least": -0.12, "greatest": 0.0}, "Al": 0.25}, {"Fe": {"least": -0.06, "greatest": 0.06}, "Co": -0.14}], "moment_within_spheres_of_topmost_atoms_μB": [{"Fe": 2.89, "Co": 1.96}, {"Fe": 2.96, "Co": 1.91}], "their_moment_within_spheres_in_the_crystal_μB": [{"Fe": 2.75, "Co": 1.95}, {"Fe": 2.77, "Co": 1.95}]}, "structure": {"cell": {"a": 5.775, "b": 8.08, "c": 8.069}, "sites": [["Fe", "2a", 0, 0, 0], ["Fe", "2b", 0.5, 0, 0], ["Fe", "4e", 0.25, 0.25, 0], ["Fe", "4f", 0.25, 0.25, 0.5], ["Fe", "8n", 0, 0.2452, 0.2513], ["Fe", "8o", 0.2583, 0, 0.2485], ["Co", "2c", 0.5, 0, 0.5], ["Al", "2d", 0, 0, 0.5]], "relaxed_in": "r²SCAN", "starting_structure": "a calculated one from the Alexandria database", "slab": {"atoms": 48, "thickness_A": 12.2, "surface_cell": {"a": 4.97, "b": 9.47, "gamma": 80.2}}}, "ground_state": {"method": "r²SCAN", "program": "dft", "energy_above_hull_meV_per_atom": 11, "magnetic_order": "ferromagnetic"}, "run_times": {"this_property": ["The learned potential PET-OMat, first guess at the structure, which DFT may not use (16 atoms): 9 s on 4 vCPUs (AMD EPYC).", "The learned potential PET-OMat, screening and relaxations of candidate slabs, 3 runs (at most 96 atoms): from 32 s (1 face) to 86 s (12 faces) on 16 vCPUs (AMD EPYC), summing to 3.0 min.", "r²SCAN relaxation in a fixed cell, 3 runs (spin-polarised, cell with vacuum, 5 steps): from 89 s (32 atoms, 64 k-points) to 5.8 min (48 atoms, 32 k-points) on 16 vCPUs (AMD EPYC), summing to 11 min.", "r²SCAN single point, 6 runs (spin-polarised): from 57 s (16 atoms, 1,089 k-points) to 5.9 min (48 atoms, 66 k-points, cell with vacuum) on 16 vCPUs, summing to 18 min.", "Together these used 8.7 vCPU-hours.", "These runs were for 3 cuts of its faces together."]}}